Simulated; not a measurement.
{"series": "Guests making the same hops into vacancies of amorphous Ta₃₉Al₁₄N₄₇, in which only the guest changes", "guest": "Al", "host": "amorphous Ta₃₉Al₁₄N₄₇", "what": "One Al atom on a site of Ta, hopping into a vacancy of that site's element beside it. A real glass needn't diffuse by vacancies, which can close up, above all when it's warm.", "method": "Plane-wave PAW DFT in our DFT code, in neutral cells at the host's own lattice, with a Gaussian smearing of 0.1 eV and no vibrational terms. r²SCAN relaxed the atoms to about 0.025 eV/Å, and ran climbing-image elastic bands to 0.06, at the one k-point (¼, ¼, ¼) and without the program's default test that a top has only one unstable direction. Its energies are single points with a search for lower electronic states, on a shifted 2×2×2 mesh, with a smooth cutoff centred on 510 eV, and are extrapolated to no smearing. PBEsol and RPBE have the same structures, scaled to the host's volume in that functional, with no relaxation or search of their own, so a very low barrier can come out negative. They start from r²SCAN's state, or for a foreign guest from V to Ni afresh, with a moment on it.", "search": "The learned potential PET-MAD-S 1.6 tried 24 random vacancies, each with up to three of its nearest like atoms. 22 stayed open at both ends of a hop with a barrier, and each took its easiest such hop. r²SCAN ran 12 of them for the host's own atom, and these are among those that it confirmed. So they aren't a fair sample of all its sites, and probably favour that atom over a guest. A guest starts from that atom's band. The potential also relaxed three bowed paths for it, and r²SCAN ran the lowest that went another way, if that was about as low. Other neighbours' hops, and the vacancy's way back round the guest, weren't tried.", "definitions": "The substitution energy is that of exchanging a host atom for the guest, with both elements as reservoirs. It and the binding count from any lower state to which the host relaxed once its atom was put back (host_settled_by_eV). A vacancy's formation energy is against its own element too. The binding is positive where the guest makes the vacancy cheaper to form. The barrier is the path's top over its start. The activation over the host's own atom is the guest's barrier, less that atom's on the same hop and less the binding. An element's reference is its crystal, relaxed in each functional: face-centred cubic Al; body-centred cubic Ta. A rate is (kT/h) exp(−barrier/kT), with that prefactor assumed, for a guest that is already at the start. It ignores the hop back, and so is no rate of diffusion. Neighbours lie within 0.45 Å of the sum of the two covalent radii. Charges and volumes are Bader's, and are null where the program warned of unstable basins at or beside the guest, and for Be, whose charges proved erratic. Moments are Hirshfeld's, and in a host that is otherwise no magnet a small one on the cell alone may be an artefact. atoms_near lists those within 3.6 Å of the guest, by their x, y and z from it in Å. band is at the one k-point, and gives each image's distance of the guest from its start in Å, and its energy in eV. Of the other bands, an unfinished one was usually stopped as too high, so its top is no saddle, and one to no well ends under 0.05 eV below its top. band's_warnings are the program's own codes. estimated_change_at_a_relaxed_volume_eV comes from the pressures and the bulk modulus, and isn't included in any value.", "lab_check": "This sort of host hasn't been checked. In metallic glasses, changes between guests in the main method's mean activation over the host's own atom missed those in measured activation energies of diffusion by 105% of their size.", "known_errors": "Sites differ, and one guest's barriers in one host scatter by a median 60% of their mean. A missed path leaves a barrier too high. Twice as many bowed paths from another seed moved 48 barriers by a mean of 0.000 eV (0.0% of their mean size). Going from the one k-point to the mesh moved 1309 barriers of voids and vacancies by a mean of 0.05 eV (5% of their mean size), and a 3×3×3 mesh then moved 16 voids' barriers by a mean of 0.02 eV (1% of their mean size). VASP's r²SCAN, on the same structures, differed from 23 barriers by a mean of 0.005 eV (0.5% of their mean size). The test of a top's order left 13 voids' barriers unchanged, 12 of them in metallic glasses. Three more, in trial cells of nitrides, gave no comparison, as the repeat found a lower start. No larger cell was tried.", "the_host": {"cells": "3 periodic cells with no surface, chosen from four or five for a low energy and no strong Bragg peak, though so small a cell can be partly ordered or demixed. Learned potentials quenched them from the melt (NEP89, under 1 GPa, at about 500 and 600 K/ps; PET-MAD-S 1.6 at about 200 K/ps), with springs to keep hot anions from pairing. The learned PET-MAD-S 1.6 annealed each briefly and kept whichever of 430 or more local disturbances, swaps of unlike atoms among them, lowered it, and r²SCAN relaxed it to about zero stress. Such a glass can still settle further, and a deposited film can be more porous, less pure or crystalline.", "atoms_in_a_cell": {"Al": 16, "N": 52, "Ta": 44}, "in_r²SCAN_without_spin": {"density_g_cm3": 11.05, "one_cell's_rough_bulk_modulus_GPa": 220}}, "over_the_hops": {"on_Ta_sites": {"substitution_energy_eV": {"count": 4, "mean": {"r²SCAN": 0.78, "PBEsol": 0.95, "RPBE": 0.76}, "r²SCAN's_range": [0.29], "r²SCAN's_standard_error": 0.18, "methods'_agreement_beyond_0.05_eV": {"on_each_member's_sign": {"agree": 4, "disagree": 0}, "on_each_pair's_order": {"agree": 6, "disagree": 0}}}, "activation_over_the_host's_own_atom_eV": {"count": 4, "mean": {"r²SCAN": -1.15, "PBEsol": -1.26, "RPBE": -1.13}, "r²SCAN's_range": [-0.74], "r²SCAN's_standard_error": 0.21, "methods'_agreement_beyond_0.05_eV": {"on_each_member's_sign": {"agree": 4, "disagree": 0}, "on_each_pair's_order": {"agree": 4, "disagree": 1, "too_close_to_tell": 1}}}}}, "hops": [{"hop": 1, "cell": 1, "between_sites_of": "Ta", "substitution_energy_eV": {"r²SCAN": 0.93, "PBEsol": 1.09, "RPBE": 0.86}, "activation_over_the_host's_own_atom_eV": {"r²SCAN": -1.48, "PBEsol": -1.41, "RPBE": -1.45}, "barrier_of_the_host's_own_atom_eV": {"r²SCAN": 1.95, "PBEsol": 1.96, "RPBE": 1.94}, "vacancy's_formation_energy_with_no_guest_eV": {"r²SCAN": 3.14, "PBEsol": 3.39, "RPBE": 2.72}, "in_r²SCAN": {"with_no_vacancy": {"distance_from_the_site_Å": 0.3, "neighbours": {"N": {"count": 3, "shortest_Å": 1.99, "mean_Å": 2.03}, "Ta": {"count": 11, "shortest_Å": 2.93, "mean_Å": 3.1}}, "charge_e": 1.8, "volume_Å³": 7.4, "moment_μB": 0.0}, "at_the_start": {"neighbours": {"N": {"count": 3, "shortest_Å": 1.97, "mean_Å": 1.99}, "Ta": {"count": 9, "shortest_Å": 2.88, "mean_Å": 3.09}}, "charge_e": 1.93, "volume_Å³": 7.3, "moment_μB": 0.0, "atoms_near": "N 0.58 -0.34 -1.85; N 1.45 -1.25 0.57; N -1.91 0.19 0.60; Ta -1.68 2.13 0.98; Ta 2.85 0.38 0.82; Ta -1.40 -0.23 2.67; Ta -2.67 -1.51 -0.11; Ta 2.37 -1.44 -1.33; Ta -0.46 -2.68 1.48; Ta 0.75 1.94 2.34; Al 0.65 1.20 -2.84; N -2.15 -1.22 -1.98; Ta 0.57 3.19 -0.18; Ta -0.44 -1.90 -2.64; Ta 1.51 -1.02 2.83; N 2.43 2.43 0.77"}, "at_the_top": {"neighbours": {"Al": {"count": 1, "shortest_Å": 2.86, "mean_Å": 2.86}, "N": {"count": 3, "shortest_Å": 1.93, "mean_Å": 2.03}, "Ta": {"count": 5, "shortest_Å": 2.86, "mean_Å": 3.01}}, "charge_e": 1.84, "volume_Å³": 8.7, "moment_μB": 0.0, "atoms_near": "N 1.14 -0.50 -1.48; N -1.48 0.03 1.30; N -1.46 -1.13 -1.17; N 1.84 -1.33 1.15; Ta -1.28 2.00 1.58; Al 1.11 1.05 -2.42; Ta -2.24 -1.72 0.62; Ta 0.02 -2.13 -2.14; Ta 0.92 2.92 0.21; Ta 2.77 -1.54 -0.68; N -0.52 1.69 -2.86; Ta -1.02 -0.38 3.29; Ta -0.10 -2.84 2.14"}, "moving_most_across_the_top": "the guest", "at_the_end": {"neighbours": {"Al": {"count": 1, "shortest_Å": 2.77, "mean_Å": 2.77}, "N": {"count": 3, "shortest_Å": 1.94, "mean_Å": 2.0}, "Ta": {"count": 6, "shortest_Å": 2.88, "mean_Å": 3.14}}, "charge_e": null, "moment_μB": 0.0}, "jump_Å": 3.03, "neighbours_left_behind": 10, "other_atoms_that_moved_over_1_Å": [], "band": [[0.0, 0.0], [0.2, 0.04], [0.8], [1.3, 0.2], [1.8, 0.01], [1.9, 0.02], [2.4, -0.16], [3.0, -0.68]], "moved_with_spin": false, "rise_in_the_cell's_pressure_from_start_to_top_GPa": 0.28, "estimated_change_at_a_relaxed_volume_eV": {"barrier": 0.0}}}, {"hop": 2, "cell": 1, "between_sites_of": "Ta", "substitution_energy_eV": {"r²SCAN": 0.77, "PBEsol": 0.85, "RPBE": 0.71}, "activation_over_the_host's_own_atom_eV": {"r²SCAN": -0.85, "PBEsol": -0.84, "RPBE": -0.77}, "barrier_of_the_host's_own_atom_eV": {"r²SCAN": 0.77, "PBEsol": 0.67, "RPBE": 0.74}, "vacancy's_formation_energy_with_no_guest_eV": {"r²SCAN": 3.38, "PBEsol": 4.07, "RPBE": 2.87}, "in_r²SCAN": {"with_no_vacancy": {"distance_from_the_site_Å": 0.3, "neighbours": {"Al": {"count": 1, "shortest_Å": 2.85, "mean_Å": 2.85}, "N": {"count": 4, "shortest_Å": 1.96, "mean_Å": 2.04}, "Ta": {"count": 6, "shortest_Å": 2.72, "mean_Å": 2.96}}, "charge_e": 2.21, "volume_Å³": 5.2, "moment_μB": 0.0}, "at_the_start": {"neighbours": {"Al": {"count": 2, "shortest_Å": 2.66, "mean_Å": 2.76}, "N": {"count": 4, "shortest_Å": 1.97, "mean_Å": 1.99}, "Ta": {"count": 5, "shortest_Å": 3.0, "mean_Å": 3.17}}, "charge_e": 2.48, "volume_Å³": 4.3, "moment_μB": 0.0, "atoms_near": "N -1.52 0.62 -1.08; N 1.63 1.13 0.04; N 0.43 -1.06 -1.63; N 0.78 -0.70 1.74; N -1.94 -0.45 1.45; Al -0.39 0.36 -2.60; Al 2.82 -0.15 -0.48; Ta 1.69 1.28 2.12; Ta -2.90 -0.79 -0.26; N -1.23 2.48 1.70; Ta -0.75 -2.75 -1.57; Ta -0.81 -0.50 3.12; Ta 0.34 -2.82 1.69; N 0.46 1.93 -2.74"}, "at_the_top": {"neighbours": {"Al": {"count": 1, "shortest_Å": 2.81, "mean_Å": 2.81}, "N": {"count": 4, "shortest_Å": 1.93, "mean_Å": 2.04}, "Ta": {"count": 3, "shortest_Å": 2.89, "mean_Å": 2.98}}, "charge_e": 2.48, "volume_Å³": 4.3, "moment_μB": 0.0}, "moving_most_across_the_top": "the guest", "at_the_end": {"neighbours": {"Al": {"count": 1, "shortest_Å": 2.7, "mean_Å": 2.7}, "N": {"count": 5, "shortest_Å": 1.95, "mean_Å": 2.03}, "Ta": {"count": 4, "shortest_Å": 3.08, "mean_Å": 3.13}}, "charge_e": 2.52, "volume_Å³": 3.8, "moment_μB": 0.0}, "jump_Å": 2.35, "neighbours_left_behind": 8, "other_atoms_that_moved_over_1_Å": [], "band": [[0.0, 0.0], [0.1, 0.02], [0.5, 0.14], [0.9, -0.18], [1.2, -0.42], [1.3, -0.51], [1.4, -0.42], [1.7, -0.74], [2.1, -1.58], [2.3, -1.94], [2.4, -2.16]], "moved_with_spin": false, "rise_in_the_cell's_pressure_from_start_to_top_GPa": -0.07, "estimated_change_at_a_relaxed_volume_eV": {"barrier": 0.0}}}, {"hop": 3, "cell": 2, "between_sites_of": "Ta", "substitution_energy_eV": {"r²SCAN": 0.29, "PBEsol": 0.65, "RPBE": 0.39}, "activation_over_the_host's_own_atom_eV": {"r²SCAN": -0.74, "PBEsol": -1.07, "RPBE": -0.84}, "barrier_of_the_host's_own_atom_eV": {"r²SCAN": 1.05, "PBEsol": 1.41, "RPBE": 1.13}, "vacancy's_formation_energy_with_no_guest_eV": {"r²SCAN": 2.57, "PBEsol": 2.83, "RPBE": 1.99}, "in_r²SCAN": {"with_no_vacancy": {"distance_from_the_site_Å": 0.4, "neighbours": {"N": {"count": 5, "shortest_Å": 1.9, "mean_Å": 2.02}, "Ta": {"count": 6, "shortest_Å": 2.89, "mean_Å": 3.07}}, "charge_e": 2.5, "volume_Å³": 4.1, "moment_μB": 0.0}, "at_the_start": {"neighbours": {"N": {"count": 4, "shortest_Å": 1.81, "mean_Å": 1.92}, "Ta": {"count": 4, "shortest_Å": 2.96, "mean_Å": 3.18}}, "charge_e": 2.5, "volume_Å³": 4.2, "moment_μB": 0.0, "atoms_near": "N 0.71 -1.49 0.74; N -0.64 0.97 1.48; N 1.68 0.40 -0.99; N -1.80 0.33 -0.86; N 0.12 2.62 -1.21; Ta 0.12 2.79 0.98; N 0.15 -0.70 -3.04; Ta 2.54 -1.87 0.24; Ta -1.79 -0.53 -2.64; Ta -1.70 0.34 2.87; Al 0.10 -3.17 1.09; Ta 0.97 1.62 -2.81; Ta 2.07 -1.08 -2.50; N 1.84 2.28 1.79; Ta -1.94 2.51 -1.42; Al -3.55 -0.08 -0.23"}, "at_the_top": {"neighbours": {"N": {"count": 3, "shortest_Å": 1.76, "mean_Å": 1.83}, "Ta": {"count": 3, "shortest_Å": 2.93, "mean_Å": 3.11}}, "charge_e": 2.46, "volume_Å³": 4.8, "moment_μB": 0.0}, "moving_most_across_the_top": "the guest", "at_the_end": {"neighbours": {"N": {"count": 4, "shortest_Å": 1.84, "mean_Å": 1.91}, "Ta": {"count": 4, "shortest_Å": 2.9, "mean_Å": 3.05}}, "charge_e": 2.52, "volume_Å³": 3.8, "moment_μB": 0.0}, "jump_Å": 2.34, "neighbours_left_behind": 4, "other_atoms_that_moved_over_1_Å": ["N 1.2"], "band": [[0.0, 0.0], [0.4, 0.2], [0.7, 0.16], [1.3, -0.22], [1.6, -0.28], [1.6, -0.28], [1.9, -0.36], [2.1, -0.85], [2.3, -1.2], [2.3, -1.27], [2.3, -1.29]], "other_bands'_tops_eV": ["0.20"], "moved_with_spin": false, "rise_in_the_cell's_pressure_from_start_to_top_GPa": 0.45, "estimated_change_at_a_relaxed_volume_eV": {"barrier": 0.01}}}, {"hop": 4, "cell": 3, "between_sites_of": "Ta", "substitution_energy_eV": {"PBEsol": 1.23, "RPBE": 1.1}, "activation_over_the_host's_own_atom_eV": {"PBEsol": -1.71, "RPBE": -1.47}, "barrier_of_the_host's_own_atom_eV": {"r²SCAN": 2.09, "PBEsol": 2.01, "RPBE": 1.96}, "vacancy's_formation_energy_with_no_guest_eV": {"r²SCAN": 1.34, "PBEsol": 1.52, "RPBE": 1.1}, "in_r²SCAN": {"with_no_vacancy": {"distance_from_the_site_Å": 0.1, "neighbours": {"N": {"count": 4, "shortest_Å": 1.98, "mean_Å": 2.07}, "Ta": {"count": 8, "shortest_Å": 2.84, "mean_Å": 2.98}}, "charge_e": 1.95, "volume_Å³": 6.3, "moment_μB": 0.0}, "at_the_start": {"neighbours": {"N": {"count": 4, "shortest_Å": 2.0, "mean_Å": 2.08}, "Ta": {"count": 7, "shortest_Å": 2.87, "mean_Å": 2.98}}, "charge_e": 1.99, "volume_Å³": 6.5, "moment_μB": 0.0, "atoms_near": "N -0.45 1.64 1.05; N 0.82 0.78 -1.72; N -1.56 -1.06 0.86; N 0.16 -1.72 -1.32; Ta -2.40 1.47 0.56; Ta 2.66 0.85 -0.85; Ta 2.23 -1.91 -0.44; Ta -0.73 -2.90 0.11; Ta 1.25 1.73 2.13; Ta 2.07 -0.65 2.11; Ta -0.19 -0.65 -3.00; Al -0.99 -1.74 2.69; N 3.50 -0.44 0.64"}, "at_the_top": {"neighbours": {"N": {"count": 2, "shortest_Å": 1.89, "mean_Å": 1.9}, "Ta": {"count": 7, "shortest_Å": 2.71, "mean_Å": 3.04}}, "charge_e": 1.67, "volume_Å³": 9.8, "moment_μB": 0.0, "atoms_near": "N 1.14 -0.50 -1.42; N -0.48 1.11 1.47; Ta -2.43 0.74 0.93; Ta 1.23 0.91 2.51; Ta 2.95 0.04 -0.44; N -0.20 -2.79 -1.15; N -1.76 -2.08 1.30; Ta -1.93 0.74 -2.25; Ta 1.76 -2.50 -0.52; Ta -0.21 -1.58 -2.73; N 2.67 1.69 0.96; Ta 1.22 0.97 -2.93; Ta 1.99 -1.48 2.26; N -3.50 0.03 -0.81"}, "moving_most_across_the_top": "the guest", "at_the_end": {"neighbours": {"Al": {"count": 1, "shortest_Å": 2.68, "mean_Å": 2.68}, "N": {"count": 2, "shortest_Å": 1.84, "mean_Å": 1.87}, "Ta": {"count": 5, "shortest_Å": 2.64, "mean_Å": 2.89}}, "charge_e": null, "moment_μB": 0.0}, "jump_Å": 1.92, "neighbours_left_behind": 6, "other_atoms_that_moved_over_1_Å": [], "band": [[0.0, 0.0], [0.1, 0.0], [0.2, 0.04], [0.2, 0.16], [0.9], [1.8, 0.12], [2.0, 0.17], [2.0, 0.1], [1.9, 0.07], [1.9, -0.04], [1.9, -0.19]], "band's_warnings": ["neb_end_point"], "moved_with_spin": false, "rise_in_the_cell's_pressure_from_start_to_top_GPa": 0.26, "estimated_change_at_a_relaxed_volume_eV": {"barrier": 0.01}}}], "run_times": ["r²SCAN relaxations and elastic bands in our DFT code, for a hop into a vacancy, 8 runs (111 atoms): 32 to 70 s each on one H200.", "searches for lower electronic states, and single points in r²SCAN, PBEsol and RPBE, in our DFT code, 12 runs (111 to 112 atoms): 40 to 117 s each on one H200.", "a search for paths on the learned potential PET-MAD-S 1.6, 4 runs (111 atoms): 549 to 892 s each on 4 vCPUs (AMD EPYC).", "r²SCAN relaxations in our DFT code, of a guest on the host's site, 4 runs (112 atoms): 197 to 463 s each on 8 vCPUs (AMD EPYC).", "searches for lower electronic states, and single points in r²SCAN, PBEsol and RPBE, in our DFT code, 3 runs (112 atoms): 1,198 to 1,576 s each on 16 vCPUs (AMD EPYC, Intel Xeon).", "r²SCAN relaxation of an element's crystal in our DFT code, 2 runs (1 atoms): 6 to 11 s each on 8 vCPUs (AMD EPYC).", "PBEsol relaxation of an element's crystal in our DFT code, 2 runs (1 atoms): 5 to 8 s each on 8 vCPUs (AMD EPYC).", "RPBE relaxation of an element's crystal in our DFT code, 2 runs (1 atoms): 6 to 9 s each on 8 vCPUs (AMD EPYC)."]}